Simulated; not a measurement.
{"material": "amorphous SiO₂/largely crystalline HfO₂ with an oxide layer of 50% Ba and 50% Li", "family": "dipole layers between amorphous silica and largely crystalline hafnia", "design": {"dopant": "Li", "codopant": "Ba", "share": 50}, "added_cations_1e14_per_cm2": {"Ba": 3.63, "Li": 3.63}, "method": "Learned potentials made this structure. NEP89 quenched the two films, and PET-MAD relaxed them, and then, with every mass set to 25 u, melted the middle of the stack at 5000 K, held it at 3200 K for 4.5 ps, cooled it to 1400 K in 9 ps and then to 100 K, and relaxed it. r²SCAN at 500 eV (PAW, Γ point, dipole correction) then relaxed it for up to 12 steps, towards 0.12 eV/Å. Atoms tagged 0 stayed where the potentials put them, and those tagged 2 moved as one body. The undoped stacks' and crystalline oxides' values were calculated beforehand in the DFT code, with the same PAW files. A threshold shift is the vacuum step of a blank, which is the same stack with a layer of HfO₂, less this stack's.", "check_against_measurements": "This method missed its check: for six elements, differences between mean shifts were 0.32 V off, where 0.25 was allowed and predicting no change gives 0.44. That supports a large change's direction, and not its size. The other quantities are unchecked. No measured shift was compared for Ba. No measured shift was compared for Li.", "limits": "There is no silicon channel, gate metal or fixed charge, and the layer was put at the interface by hand. The potentials have no explicit long-range electrostatics. PET-MAD's energies favour large dipoles more than r²SCAN's do, so it probably exaggerates differences between layers. The slab's free faces can set its gap. The melt's height is fixed by an assumed volume for each oxide, which the added thickness mostly repeats.", "note": "This is one small glass. Its step scatters from glass to glass by 0.6 to 1.2 V, depending on the layer, so only the mean of many is a prediction. A state's shares are as the DFT code divides it among the atoms, and another division would give other shares.", "zero_of_the_shifts": "The blank only adds HfO₂ to HfO₂, which should shift nothing, yet its vacuum step lies 0.26 ± 0.05 V from that of the stack with no layer, for an unknown cause. So the zero of these shifts is unsure by about that much, and those from the blank were mostly more negative than the measured ones.", "threshold_shift_of_all_cells_V": {"mean": -1.158, "standard_error": 0.077, "cells": 126, "mean_from_the_stack_with_no_layer": -0.893}, "r2SCAN": {"vacuum_step_hafnia_less_silica_eV": 1.115, "slab_gap_eV": 3.296, "highest_filled_state_shares": {"Si": 0.0, "O": 0.95, "Hf": 0.05, "Li": 0.0, "Ba": 0.0}, "lowest_empty_state_shares": {"Si": 0.23, "O": 0.72, "Hf": 0.0, "Li": 0.03, "Ba": 0.01}, "threshold_shift_V": -2.588, "largest_force_left_eV_per_angstrom": 0.111, "dopants": {"Ba": {"effective_coordination_number": 4.85, "oxygen_bond_angstrom": 2.733, "share_of_its_oxygens_on_Si": 0.65, "share_of_its_oxygens_on_Hf": 0.5}, "Li": {"effective_coordination_number": 3.36, "oxygen_bond_angstrom": 2.035, "share_of_its_oxygens_on_Si": 0.6, "share_of_its_oxygens_on_Hf": 0.6}}, "Si_O_Si_bridges": 41, "oxygens_on_one_Si": 14, "O_O_bonds": 0}, "structure_from_the_learned_potentials": {"cell_angstrom": [10.5, 10.5, 29.0], "elements": "Si Si O O O O O Si O O Si O O O Si O O O Si O O Si Si O O O O Si O O O O Si O Si O Si O Si O O O O O Si O Si Si Si O O Si Si O O O O O O Si O O O O O Si O Si Si O Si O O O O Hf O Hf Hf Hf O O O O O O Hf Hf Hf O O O Hf Hf Hf O O O O O Hf O O O O Hf Hf O O Hf O Hf O O O Hf Hf O O O Hf Hf O O Hf O Hf Hf O Hf O Hf O O O O O O O O O O O O O Li Li O Ba O O Ba Li Li Ba O Ba O", "tags": "00011101010000001100100100011011000111101101111110000000010110110001011022212212211211211212211211212222111122221212121212111122212211111111222211111111111111", "positions_angstrom": [[7.484, 8.54, 6.417], [7.099, 0.85, 6.405], [1.597, 6.34, 6.074], [5.473, 0.502, 12.275], [5.285, 5.039, 12.426], [8.146, 8.314, 11.054], [4.735, 9.194, 9.083], [1.552, 7.687, 11.305], [6.748, 2.186, 5.539], [9.309, 0.001, 12.177], [2.865, 2.581, 6.542], [6.34, 3.605, 7.649], [8.898, 7.745, 6.463], [1.711, 3.65, 6.105], [1.023, 4.974, 6.716], [5.766, 0.5, 7.305], [0.988, 8.031, 17.527], [8.145, 3.583, 13.618], [5.43, 6.338, 6.18], [4.28, 2.982, 5.902], [6.012, 2.742, 11.116], [6.027, 9.98, 8.555], [9.657, 0.68, 8.235], [9.804, 2.809, 11.628], [5.428, 6.012, 7.795], [2.886, 7.628, 8.031], [1.308, 4.886, 8.318], [4.761, 7.686, 16.803], [1.531, 6.323, 10.381], [9.919, 5.189, 6.524], [6.382, 0.453, 9.811], [1.328, 5.168, 14.899], [6.574, 5.019, 8.432], [10.076, 2.051, 9.03], [5.82, 3.424, 6.108], [1.614, 2.863, 10.389], [5.459, 1.254, 10.883], [5.758, 8.945, 13.811], [0.692, 6.168, 13.806], [6.456, 7.503, 5.75], [3.875, 1.457, 10.397], [9.978, 4.609, 9.926], [7.07, 8.876, 7.965], [1.767, 7.033, 12.788], [5.407, 4.252, 11.084], [6.394, 5.018, 10.013], [9.619, 3.66, 13.061], [4.967, 10.328, 13.682], [9.272, 9.416, 10.983], [3.097, 2.569, 8.141], [2.08, 8.963, 5.945], [1.762, 10.338, 6.776], [2.645, 7.499, 6.426], [8.332, 1.097, 7.425], [2.472, 10.2, 8.219], [7.482, 9.965, 5.605], [10.321, 6.966, 8.475], [2.715, 8.557, 10.497], [4.007, 6.961, 5.737], [0.436, 5.76, 9.367], [5.159, 0.915, 14.887], [2.395, 1.121, 6.021], [9.464, 10.095, 9.434], [3.95, 4.104, 10.168], [0.201, 0.15, 7.105], [9.241, 6.435, 7.354], [7.943, 5.784, 8.045], [10.472, 3.063, 10.206], [3.154, 8.936, 8.953], [0.284, 8.637, 11.23], [3.112, 2.744, 9.745], [5.884, 4.93, 5.452], [5.64, 4.192, 21.531], [5.642, 7.693, 21.524], [8.167, 0.699, 21.725], [0.172, 8.775, 15.919], [8.164, 7.697, 21.722], [4.383, 0.692, 23.108], [5.463, 0.706, 19.286], [9.633, 4.195, 23.12], [2.913, 7.689, 21.715], [9.393, 0.316, 18.41], [1.6, 5.969, 19.939], [0.393, 0.705, 21.527], [4.108, 7.136, 18.198], [1.48, 3.894, 17.694], [4.385, 4.19, 23.114], [0.856, 3.378, 15.82], [3.216, 0.367, 15.912], [5.673, 2.444, 23.488], [9.777, 2.631, 19.438], [0.389, 4.193, 21.537], [9.633, 7.696, 23.109], [8.337, 2.328, 18.109], [0.508, 4.277, 19.423], [3.234, 2.438, 23.543], [1.842, 0.776, 17.808], [8.923, 8.037, 18.812], [0.425, 9.447, 23.471], [3.358, 10.106, 13.78], [1.802, 9.443, 22.004], [0.391, 7.691, 21.526], [2.917, 0.696, 21.718], [3.234, 9.44, 23.529], [9.77, 5.656, 18.883], [0.568, 0.762, 19.347], [5.768, 4.051, 19.28], [7.182, 3.984, 17.832], [8.484, 5.951, 23.542], [9.637, 0.696, 23.112], [5.644, 0.703, 21.529], [1.797, 2.443, 22.017], [8.812, 9.406, 16.054], [5.673, 9.444, 23.476], [4.422, 2.408, 19.717], [7.049, 5.945, 22.014], [3.075, 2.553, 18.199], [8.165, 4.196, 21.734], [4.379, 4.09, 17.822], [3.235, 5.945, 23.54], [5.436, 7.918, 19.478], [7.052, 9.447, 22.012], [1.77, 2.459, 19.885], [10.377, 7.373, 14.514], [7.945, 9.472, 17.906], [6.946, 2.384, 19.864], [4.382, 7.69, 23.104], [1.797, 5.94, 22.016], [8.486, 9.446, 23.54], [0.264, 7.48, 19.32], [0.424, 5.947, 23.488], [7.049, 2.446, 22.019], [4.326, 1.069, 17.526], [6.95, 0.804, 17.751], [1.256, 9.387, 19.865], [0.179, 2.774, 13.953], [6.47, 5.981, 19.788], [4.287, 9.559, 19.501], [6.84, 9.493, 19.811], [2.622, 2.397, 15.769], [8.485, 2.445, 23.548], [5.673, 5.944, 23.48], [0.425, 2.442, 23.491], [2.914, 4.192, 21.731], [6.214, 8.248, 17.488], [4.127, 8.042, 14.431], [2.713, 9.081, 18.469], [9.589, 2.674, 16.533], [1.253, 0.674, 12.691], [10.18, 5.232, 12.88], [3.819, 8.952, 16.326], [7.199, 7.023, 12.917], [8.022, 6.016, 18.588], [3.275, 5.774, 9.263], [5.13, 4.111, 15.386], [1.244, 10.252, 15.264], [8.04, 0.99, 14.336], [4.949, 6.674, 15.582]]}, "structure_after_r2SCAN": {"cell_angstrom": [10.5, 10.5, 29.0], "elements": "Si Si O O O O O Si O O Si O O O Si O O O Si O O Si Si O O O O Si O O O O Si O Si O Si O Si O O O O O Si O Si Si Si O O Si Si O O O O O O Si O O O O O Si O Si Si O Si O O O O Hf O Hf Hf Hf O O O O O O Hf Hf Hf O O O Hf Hf Hf O O O O O Hf O O O O Hf Hf O O Hf O Hf O O O Hf Hf O O O Hf Hf O O Hf O Hf Hf O Hf O Hf O O O O O O O O O O O O O Li Li O Ba O O Ba Li Li Ba O Ba O", "tags": "00011101010000001100100100011011000111101101111110000000010110110001011022212212211211211212211211212222111122221212121212111122212211111111222211111111111111", "positions_angstrom": [[7.484, 8.54, 6.417], [7.099, 0.85, 6.405], [1.597, 6.34, 6.074], [5.62, 0.547, 12.201], [5.298, 5.008, 12.424], [8.201, 8.243, 10.999], [4.735, 9.194, 9.083], [1.585, 7.684, 11.285], [6.748, 2.186, 5.539], [9.344, -0.032, 12.124], [2.865, 2.581, 6.542], [6.34, 3.605, 7.649], [8.898, 7.745, 6.463], [1.711, 3.65, 6.105], [1.023, 4.974, 6.716], [5.766, 0.5, 7.305], [1.25, 7.968, 17.302], [8.175, 3.697, 13.591], [5.43, 6.338, 6.18], [4.28, 2.982, 5.902], [6.059, 2.78, 11.008], [6.027, 9.98, 8.555], [9.657, 0.68, 8.235], [9.704, 2.805, 11.56], [5.428, 6.012, 7.795], [2.886, 7.628, 8.031], [1.308, 4.886, 8.318], [4.981, 7.626, 16.547], [1.561, 6.326, 10.349], [9.919, 5.189, 6.524], [6.423, 0.475, 9.758], [1.464, 5.1, 14.737], [6.574, 5.019, 8.432], [10.076, 2.051, 9.03], [5.82, 3.424, 6.108], [1.611, 2.874, 10.378], [5.51, 1.288, 10.827], [5.87, 8.88, 13.589], [0.769, 6.107, 13.706], [6.456, 7.503, 5.75], [3.907, 1.475, 10.382], [9.974, 4.614, 9.899], [7.07, 8.876, 7.965], [1.844, 7.018, 12.741], [5.418, 4.266, 11.061], [6.391, 5.064, 10.004], [9.635, 3.673, 12.988], [5.092, 10.268, 13.537], [9.293, 9.374, 10.95], [3.097, 2.569, 8.141], [2.08, 8.963, 5.945], [1.762, 10.338, 6.776], [2.645, 7.499, 6.426], [8.332, 1.097, 7.425], [2.472, 10.2, 8.219], [7.482, 9.965, 5.605], [10.321, 6.966, 8.475], [2.746, 8.553, 10.487], [4.007, 6.961, 5.737], [0.439, 5.763, 9.369], [5.309, 0.81, 14.768], [2.395, 1.121, 6.021], [9.481, 10.071, 9.399], [3.953, 4.119, 10.152], [0.201, 0.15, 7.105], [9.241, 6.435, 7.354], [7.943, 5.784, 8.045], [10.461, 3.068, 10.197], [3.154, 8.936, 8.953], [0.318, 8.616, 11.174], [3.116, 2.754, 9.749], [5.884, 4.93, 5.452], [5.86, 4.147, 21.269], [5.862, 7.647, 21.263], [8.387, 0.654, 21.464], [0.282, 8.703, 15.779], [8.384, 7.652, 21.46], [4.603, 0.647, 22.847], [5.658, 0.654, 19.05], [9.853, 4.149, 22.858], [3.133, 7.644, 21.454], [9.588, 0.254, 18.179], [1.812, 5.917, 19.669], [0.613, 0.66, 21.265], [4.349, 7.045, 17.936], [1.695, 3.823, 17.449], [4.605, 4.145, 22.852], [1.039, 3.294, 15.631], [3.344, 0.292, 15.743], [5.893, 2.399, 23.226], [9.994, 2.572, 19.197], [0.609, 4.147, 21.276], [9.853, 7.65, 22.847], [8.535, 2.257, 17.9], [0.708, 4.23, 19.177], [3.454, 2.393, 23.281], [2.015, 0.746, 17.521], [9.161, 7.966, 18.464], [0.645, 9.402, 23.21], [3.485, 10.066, 13.573], [2.022, 9.398, 21.742], [0.611, 7.646, 21.265], [3.137, 0.65, 21.456], [3.454, 9.395, 23.268], [9.977, 5.594, 18.621], [0.773, 0.712, 19.099], [5.991, 4.016, 19.017], [7.374, 3.912, 17.544], [8.704, 5.905, 23.28], [9.857, 0.651, 22.85], [5.864, 0.657, 21.267], [2.017, 2.397, 21.755], [8.928, 9.38, 15.801], [5.893, 9.398, 23.214], [4.643, 2.375, 19.486], [7.269, 5.9, 21.752], [3.299, 2.518, 17.991], [8.385, 4.15, 21.472], [4.586, 4.041, 17.575], [3.455, 5.9, 23.278], [5.645, 7.857, 19.23], [7.272, 9.402, 21.75], [1.988, 2.4, 19.629], [10.416, 7.269, 14.424], [8.123, 9.426, 17.68], [7.163, 2.344, 19.604], [4.602, 7.644, 22.842], [2.017, 5.894, 21.754], [8.706, 9.401, 23.278], [0.486, 7.423, 19.08], [0.644, 5.902, 23.226], [7.269, 2.401, 21.757], [4.49, 1.006, 17.321], [7.137, 0.761, 17.489], [1.47, 9.341, 19.598], [0.227, 2.764, 13.784], [6.7, 5.937, 19.511], [4.501, 9.498, 19.249], [7.054, 9.432, 19.548], [2.75, 2.283, 15.418], [8.705, 2.4, 23.286], [5.893, 5.899, 23.219], [0.645, 2.397, 23.229], [3.134, 4.146, 21.469], [6.421, 8.202, 17.22], [4.249, 7.961, 14.205], [2.92, 8.973, 18.248], [9.766, 2.573, 16.309], [1.315, 0.645, 12.644], [10.266, 5.209, 12.74], [4.0, 8.86, 16.075], [7.355, 6.946, 12.996], [8.243, 6.016, 18.3], [3.252, 5.788, 9.316], [5.428, 4.044, 15.169], [1.367, 10.118, 15.055], [8.125, 0.955, 14.303], [5.229, 6.634, 15.314]]}, "run_times": ["melt and quench of 2 cells with the learned potential PET-MAD, 64 runs (158 atoms): 1,966 to 4,964 s each on 4 vCPUs (AMD EPYC, Intel Xeon).", "r²SCAN relaxation, 126 runs (158 atoms): 101 to 1,729 s each on 16 vCPUs (AMD EPYC, Intel Xeon).", "HSE06 single point, 4 runs (158 atoms): 410 to 620 s each on 16 vCPUs (AMD EPYC)."]}